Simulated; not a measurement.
{"formula": "C16H28Cl2N4NiO8", "space_group": "P-1", "property": "relaxed structure and formation energy", "method": {"name": "r²SCAN+rVV10", "program": "dft", "known_error": "On molecular and organic crystals with hydrogen in our tests, none with a Hubbard U, it put 14 formation energies 0.1 eV per atom below their measured enthalpies, and made volumes 5% too small, on average. Its competing phases and elements may have used any of our builds. Put on one zero, their energies agreed within 0.13 meV per atom in nine of ten, but about one magnetic run in fifty ended in another state."}, "notes": ["The hull is built from a list of measured and predicted phases of these elements, in the same method. Most of those were relaxed by a learned potential and then loosely by DFT, which in a few left the potential's cell as it was.", "In our tests the cohesive energies of 22 transition metals missed by 0.4 eV per atom on average, and a compound carries its elements' errors in proportion.", "The formation energy leaves out zero-point energy, which matters with so much hydrogen.", "The cohesive energy is relative to free atoms, and not to free molecules.", "An organic compound can lie far above the hull and still keep, since its bonds change only over high barriers.", "The groups are judged by their atoms' distances, and leave out bonds to metals.", "A label such as N1 counts that element's sites, in the structure's order.", "Our list of phases has no other structure of this formula, so none was compared.", "In a crystal of molecules, the gap in r²SCAN+rVV10 was typically 35 to 45% narrower than by G₀W₀ in our tests."], "structure": {"cell": {"a": 6.68, "b": 8.779, "c": 9.732, "alpha": 99.14, "beta": 90.58, "gamma": 110.95}, "sites": [["N", "2i", 0.0123, 0.818, 0.8748], ["N", "2i", 0.1386, 0.9277, 0.1296], ["H", "2i", -0.1116, 0.3142, 0.4325], ["H", "2i", 0.0916, 1.0143, 0.6635], ["H", "2i", 0.0797, 0.4086, 0.0524], ["H", "2i", 0.1553, 0.428, 0.4041], ["H", "2i", 0.0573, 0.5622, 0.7009], ["H", "2i", 0.117, 0.1492, 0.4409], ["H", "2i", 0.1172, 0.8062, 0.3719], ["H", "2i", 0.1867, 0.6596, 0.896], ["H", "2i", 0.2109, 0.7224, 0.1563], ["H", "2i", 0.3112, 0.9867, 0.4719], ["H", "2i", 0.3931, 0.8692, 0.3359], ["H", "2i", 0.4162, 0.2367, 0.1808], ["H", "2i", 0.445, 0.8927, 0.7823], ["H", "2i", 0.5034, 0.7589, 0.6441], ["Ni", "1a", 0, 0, 0], ["C", "2i", -0.0041, 0.357, 0.3512], ["C", "2i", 0.0122, 0.2098, 0.2591], ["C", "2i", 0.0653, 0.7011, 0.9466], ["C", "2i", 0.0597, 0.0896, 0.3335], ["C", "2i", 0.1454, 0.7839, 0.0897], ["C", "2i", 0.2261, 0.0216, 0.2706], ["C", "2i", 0.2641, 0.9126, 0.3677], ["C", "2i", 0.437, 0.1612, 0.2547], ["O", "2i", 0.2565, 0.434, 0.8244], ["O", "2i", 0.3494, 0.2794, 0.6305], ["O", "2i", 0.3691, 0.2135, 0.8562], ["O", "2i", 0.3799, 0.5388, 0.199], ["Cl", "2i", 0.3989, 0.3473, 0.7786]], "relaxed_in": "r²SCAN+rVV10", "before_relaxation": {"source": "a measured one from the Crystallography Open Database", "space_group": "P-1", "cell": {"a": 6.866, "b": 9.101, "c": 9.927, "alpha": 100.62, "beta": 90.85, "gamma": 109.34}, "sites": [["N", "2i", 0.0004, 0.8144, 0.8749], ["N", "2i", 0.1397, 0.929, 0.1267], ["H", "2i", 0.0453, 0.361, 0.4429], ["H", "2i", 0.0492, 0.9834, 0.6637], ["H", "2i", 0.0722, 0.3876, 0.0498], ["H", "2i", 0.116, 0.4561, 0.3254], ["H", "2i", 0.1201, 0.6318, 0.6638], ["H", "2i", 0.1334, 0.1558, 0.4239], ["H", "2i", 0.1422, 0.8411, 0.3713], ["H", "2i", 0.1499, 0.661, 0.8957], ["H", "2i", 0.2023, 0.7418, 0.1438], ["H", "2i", 0.3262, 0.9866, 0.4515], ["H", "2i", 0.3675, 0.8718, 0.3258], ["H", "2i", 0.4097, 0.2167, 0.1869], ["H", "2i", 0.4719, 0.9012, 0.7995], ["H", "2i", 0.4973, 0.7853, 0.6685], ["Ni", "1a", 0, 0, 0], ["C", "2i", 0.0166, 0.3638, 0.3487], ["C", "2i", 0.0301, 0.2168, 0.2571], ["C", "2i", 0.0517, 0.7015, 0.9453], ["C", "2i", 0.0792, 0.1012, 0.3306], ["C", "2i", 0.1436, 0.7887, 0.0865], ["C", "2i", 0.2345, 0.0253, 0.2657], ["C", "2i", 0.271, 0.9214, 0.3627], ["C", "2i", 0.4376, 0.1505, 0.2442], ["O", "2i", 0.2543, 0.4331, 0.8152], ["O", "2i", 0.3486, 0.276, 0.6407], ["O", "2i", 0.3562, 0.2251, 0.8547], ["O", "2i", 0.4012, 0.5545, 0.1959], ["Cl", "2i", 0.3883, 0.3492, 0.7761]]}}, "values": {"formation_energy_eV_per_atom": -0.161, "energy_above_hull_meV_per_atom": 457, "cohesive_energy_eV_per_atom": 4.2, "band_gap_eV": 2.49, "gap_is_direct": true, "least_direct_gap_eV": 2.49, "density_g_per_cm3": 1.69, "volume_Å3_per_atom": 8.89, "magnetic_order": "none", "covalent_groups_of_non_metals_per_formula_unit": {"C16H28N4": 1, "ClO4": 2}, "dimensions_of_bonding": 0, "is_polar": false, "nearest_neighbours_Å": {"H–C": 1.08, "N–C": 1.28, "O–Cl": 1.45, "N–Ni": 1.87}, "neighbours": {"N1 and N2": "2 C (1 at 1.28 to 1.29 and 1 at 1.47 to 1.48 Å) (119 to 121° apart) and 1 Ni at 1.87 to 1.88 Å", "H1, H2, H3, H4, H5, H6, H7, H8, H9, H10, H11, H12, H13 and H14": "1 C at 1.08 to 1.10 Å", "Ni": "4 N (2 at 1.87 and 2 at 1.88 Å) [NiN₄ square, angles 85 to 95°]", "C1, C7 and C8": "3 H at 1.09 Å and 1 C at 1.49 to 1.53 Å", "C2": "1 N at 1.29 Å and 2 C at 1.49 Å", "C3": "2 H at 1.09 and 1.10 Å (108° apart), 1 C at 1.46 Å and 1 N at 1.47 Å (C–C–N 108°)", "C4": "2 H at 1.09 and 1.10 Å (108° apart) and 2 C at 1.49 and 1.53 Å (C–C–C 116°)", "C5": "1 H at 1.08 Å, 1 N at 1.28 Å and 1 C at 1.46 Å (N–C–C 118°)", "C6": "1 N at 1.48 Å and 3 C at 1.53 Å", "O1, O2, O3 and O4": "1 Cl at 1.45 Å", "Cl": "4 O at 1.45 Å"}, "lowest_mixture_of_other_formulas": [{"formula": "C", "share_of_atoms": 0.263}, {"formula": "H2O", "space_group": "R-3", "share_of_atoms": 0.254, "formation_energy_eV_per_atom": -1.067, "structure_is_from": "the Materials Project"}, {"formula": "NH4Cl", "space_group": "P-43m", "share_of_atoms": 0.203, "formation_energy_eV_per_atom": -0.706, "structure_is_from": "the Materials Project"}, {"formula": "(NH4)2CO3·H2O", "space_group": "Pnma", "share_of_atoms": 0.144, "formation_energy_eV_per_atom": -0.855, "structure_is_from": "OQMD"}, {"formula": "NH3·H2O", "space_group": "Pbca", "share_of_atoms": 0.119, "formation_energy_eV_per_atom": -0.675}, {"formula": "Ni", "share_of_atoms": 0.017}], "energy_above_that_mixture_meV_per_atom": 457}, "measured": ["The calculation began from the structure of COD 2008142 (Acta Crystallographica C, 1999, doi:10.1107/S0108270198012116)."], "notes_on_the_results": {"notes": ["DFT reaches this structure both by itself and after a learned potential has taken the relaxation's first steps. No distortion of lower symmetry was looked for, except any that an order of spins or orbitals brings, so the crystal may be unstable against one.", "Its volume ends 8% smaller than in the measured structure from which it began. The calculation leaves out thermal and zero-point expansion.", "The strongest bonds, judged by their lengths, form separate NiC₁₆N₄H₂₈ and ClO₄ groups, and the shortest contact between those is H–O at 2.20 Å. Between atoms other than H it is C–O at 2.91 Å.", "The formation energy is relative to N₂ molecules, H₂ molecules, ferromagnetic fcc Ni, graphite, O₂ molecules and Cl₂ molecules.", "No moments survive from a start with parallel spins.", "The band gap is direct, at the zone-boundary point k = (0.5, −0.5, 0.5). The valence bands are as high at the zone-boundary point k = (0.5, 0, −0.5), to within 0.01 eV. Here k is in the reciprocal axes of the conventional cell."]}, "run_times": {"relaxation_and_ground_state": ["The learned potential PET-OMat, first guess at the structure, which DFT may not use (59 atoms): 62 s on 4 vCPUs (AMD EPYC).", "r²SCAN+rVV10 single point, 2 runs (59 atoms, spin-polarised): 13 s (16 k-points) and 14 s (24 k-points) on 16 vCPUs (AMD EPYC).", "r²SCAN+rVV10 relaxation, 4 runs (59 atoms): from 23 s (12 k-points, 13 steps) to 37 s (16 k-points, 16 steps) on 16 vCPUs, summing to 2.1 min.", "r²SCAN+rVV10 single point with band energies, 2 runs (59 atoms, 24 k-points): 33 s (bands at 45 k-points) and 35 s (bands at 77 k-points) on 16 vCPUs (Intel Xeon).", "Together these used 63 vCPU-minutes."]}}